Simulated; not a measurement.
{"formula": "Cu5Au4Ga", "space_group": "P-1", "property": "Bader charges", "method": {"name": "r²SCAN, with Bader's analysis of the density", "program": "our DFT code", "known_error": "In our tests on over 100 crystals, our DFT code's and VASP's mean charges of an element differed by 0.01 e in the median, and by about 0.3 e at most, in perchlorates, where our DFT code's match a calculation with all the electrons."}, "notes": ["Sites are numbered by element in the order of the structure's list, and are given only where an element's atoms differ by 0.05 e or more.", "A Bader charge is not an oxidation state: in a salt it's usually smaller, and in an alloy it also counts how the atoms share the space.", "Our own script averages the atoms' charges, and gives any maximum of the density on a bond between two like atoms of a non-metal or metalloid to those atoms.", "Electrons between the atoms, as in an electride, count as an atom's unless the density has a maximum there.", "The values leave out spin–orbit coupling."], "structure": {"cell": {"a": 4.625, "b": 5.384, "c": 6.233, "alpha": 76.44, "beta": 74.42, "gamma": 77.12}, "sites": [["Cu", "1a", 0, 0, 0], ["Cu", "2i", 0.216, 0.2894, 0.6082], ["Cu", "2i", 0.4042, 0.0942, 0.193], ["Au", "2i", 0.1939, 0.8023, 0.6128], ["Au", "2i", 0.3713, 0.6085, 0.2036], ["Ga", "1c", 0, 0.5, 0]], "relaxed_in": "r²SCAN", "starting_structure": "a calculated one from the Alexandria database"}, "values": {"mean_charges_e": {"Cu": 0.26, "Au": -0.48, "Ga": 0.63}, "charges_of_unlike_sites_e": {"Cu1": 0.16, "Cu2": 0.3, "Cu3": 0.26}, "mean_basin_volumes_Å3": {"Cu": 11.5, "Au": 18.4, "Ga": 12.1}}, "ground_state": {"method": "r²SCAN", "program": "our DFT code", "energy_above_hull_meV_per_atom": 21, "magnetic_order": "none"}, "run_times": {"this_property": ["Our DFT code, r²SCAN single point with Bader charges (10 atoms, 648 k-points): 48 s on 16 vCPUs (AMD EPYC)."]}}